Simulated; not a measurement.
{"film": "amorphous HfO₂", "guest": "Nb", "charge": "+5", "method": "Plane-wave PAW DFT in our DFT code, at Γ, in fixed periodic cells with one added atom of the guest. Many starts were proposed by a learned potential, and r²SCAN found every structure here, with a cutoff of 330 eV, coarse grids and a held total spin. Energies are single points at those structures, with a free spin and the program's search for lower electronic states, in r²SCAN, r²SCAN+rVV10 and PBEsol at 570 eV, and in HSE06 and DD-PBE0 at 510 eV. (The cutoffs are smooth, and the program's warnings quote their upper ends, 10% higher.) Another method may prefer another site, spin or path than r²SCAN's. DD-PBE0 is PBE0 with 1/ε∞ of exact exchange, here 0.23. A full shell with a wide gap was tested for a magnetic state only in r²SCAN. There is no spin–orbit coupling, and no thermal or zero-point term. A cell's highest filled and lowest empty Kohn–Sham levels are given where they lie at the guest, shifted for its images, which can put them outside the gap.", "cells": "The film is modelled by 6 periodic cells, with no surface, which were chosen from 12 for a low energy and a wide gap. First the learned potential PET-MAD-S 1.6 quenched them from the melt at a median rate of about 70 K/ps, with springs to keep hot anions from pairing. r²SCAN, in an earlier build of our DFT code, then aged each by keeping whichever of over 100 local disturbances lowered it, and r²SCAN+rVV10 relaxed it to zero stress. This record uses 4 of them.", "check_against_measurements": "This film and charge haven't been checked. In the method's main check, which it missed, singly charged ions' barriers in SiO₂ and As₂Se₃ were about a quarter too low. Six looser comparisons were from 56% too low to 31% too high, and four disputed or doubtful measurements were missed by factors of 2 to 9.", "known_errors": "Cells' barriers scatter by a median 21% of their mean. A missed chain leaves a barrier too high, and a missed site too low. Searched twice as hard from another seed, 11 barriers under 2.8 eV moved by a mean of 7% (37% at worst). Higher ones are usually too high: 11 moved by a mean of 12% (39% at worst), mostly downwards. The RPA, at r²SCAN's structures, differed from 113 full shells' barriers by a mean of 4%, and VASP's r²SCAN from 14 barriers by 1%. In cells four times as large, 9 barriers at charge +1 moved by a mean of 1.4%, and 3 other saddles weren't found again. Real films have rarer and deeper traps, and other defects, than a few small cells do.", "film_alone": {"atoms_in_a_cell": {"Hf": 36, "O": 72}, "density_g_per_cm3": 9.71, "r²SCAN_permittivity_at_Γ_as_a_median_of_three_cells": {"static": 19.0, "optical": 4.43}, "gap_at_Γ_eV": {"r²SCAN": 4.46, "r²SCAN+rVV10": 4.43, "PBEsol": 3.91, "HSE06": 5.57, "DD-PBE0": 6.14}}, "definitions": "A cell's barrier is the highest top on the lowest chain of hops found that takes the guest from its lowest site to a site at least 10 Å away, and counts from the lowest site. The search, in r²SCAN, pulled the guest from the low sites in many directions, ran elastic bands between some of them, converged the saddles that mattered, and relaxed to both sides of each. The other methods were run only at the first site and r²SCAN's one or two highest tops, so they can miss their own highest. It's that atom's own barrier, with no field and no other defect. The charge is the whole cell's, and the barrier has no correction for its images. The film's strain energy is that of its atoms as they stand, with the guest taken away, over the untouched film. Its lasting change compares the last site with the first, each emptied and relaxed. Two of the film's atoms count as bonded up to 0.33 Å over their covalent radii's sum, unless both are Si, Ge, B or P and they share two or more N, O or C neighbours. A bond is listed as broken or made only if their distance also changes by over 0.5 Å, and a metal's contacts with metals, Si or Ge aren't listed.", "this_charge's_mean_energy_over_the_stablest_at_mid-gap_eV": {"r²SCAN": 0.0, "HSE06": 0.0}, "mean_barrier_eV": {"r²SCAN": 4.79, "r²SCAN+rVV10": 4.79, "PBEsol": 4.54, "HSE06": 4.91, "DD-PBE0": 4.89}, "methods_spread_percent_of_r²SCAN's": 8, "methods_agree_on_the_cells'_order": true, "rates": {"about": "log₁₀ of the rate a second of such a move, from each method's mean barrier, with an assumed prefactor of 10¹³ a second, no field, and the film and the charge unchanged. An error of 0.2 eV is 1.5 powers of ten at 400 °C.", "100 °C": {"r²SCAN": -51.7, "r²SCAN+rVV10": -51.7, "PBEsol": -48.3, "HSE06": -53.3, "DD-PBE0": -53.0, "r²SCAN's_slowest_and_fastest_cells": [-68.2, -33.4]}, "400 °C": {"r²SCAN": -22.9, "r²SCAN+rVV10": -22.9, "PBEsol": -21.0, "HSE06": -23.8, "DD-PBE0": -23.6, "r²SCAN's_slowest_and_fastest_cells": [-32.0, -12.7]}}, "by_cell": {"cell 1": {"search": "6 paths that a learned potential proposed, 415 pulls and 26 bands met 216 sites and 40 converged saddles, in 18,359 force calls, of which the last 3,816 gained little or nothing.", "barrier_eV": {"r²SCAN+rVV10": 3.48, "PBEsol": 3.32, "HSE06": 3.38, "DD-PBE0": 3.4}, "r²SCAN": {"lowest_site": {"film's_bonds_changed": {"broken": {"Hf–O": 9}, "made": {"Hf–O": 5}}, "neighbours_Å": "O 1.95, O 1.95, O 1.98, O 1.99, O 2.04, O 2.06", "guest's_Bader_charge_e": 2.87, "cell's_moment_μB": 0, "lowest_empty_level": {"over_the_film's_valence_edge_eV": 2.6, "share_on_the_guest": 0.54}, "film's_strain_energy_eV": 13.05, "atoms_within_3.6_Å_of_the_guest_xyz": "O 0.00 1.53 -1.21; O -0.20 1.47 1.26; O -1.76 -0.59 -0.69; O 0.39 -1.92 -0.34; O 2.02 0.13 -0.21; O 0.36 -0.79 1.87; Hf 1.60 -2.38 1.24; Hf -1.32 -2.58 -1.20; Hf -0.63 3.08 0.11; Hf 2.59 2.13 0.14; O 1.96 -1.17 -2.50"}, "highest_top": {"distance_from_the_lowest_site_Å": 8.6, "film's_bonds_changed_since_then": {"broken": {"Hf–O": 19}, "made": {"Hf–O": 14}}, "neighbours_Å": "O 1.80, O 1.84, O 1.89, O 1.94, O 2.04", "guest's_Bader_charge_e": 2.71, "cell's_moment_μB": 0, "lowest_empty_level": {"over_the_film's_valence_edge_eV": 2.68, "share_on_the_guest": 0.34}, "film's_strain_energy_eV": 14.83, "atoms_within_3.6_Å_of_the_guest_xyz": "O -1.01 -1.49 -0.12; O -0.59 1.07 -1.37; O 1.40 -0.46 -1.19; O -0.45 1.31 1.36; O 1.41 -0.65 1.31; Hf 1.59 1.40 1.84; Hf 0.36 -2.06 -2.03; O 2.77 1.44 0.11; Hf -1.81 -2.04 1.83; O -1.25 -1.06 -2.85; O 0.83 3.21 -0.31; O 1.19 -3.11 -0.27; Hf 2.55 1.24 -2.00; Hf -0.90 3.14 -1.22; O -2.60 2.34 -0.16; Hf 1.68 -2.63 1.72"}, "hops": [{"top_eV": 3.25, "top_is": "the highest point of a pull or a band, as no saddle converged", "neighbours_at_the_top_Å": "O 1.82, O 1.86, O 1.88, O 2.05, O 2.09, O 2.83", "next_site_eV": 0.58, "neighbours_there_Å": "O 1.87, O 1.87, O 1.94, O 1.98, O 2.06, O 2.56", "guest_moves_Å": 0.7, "film's_largest_move_Å": 1.7, "lesser_sites_passed": 1}, {"top_eV": 2.65, "neighbours_at_the_top_Å": "O 1.91, O 1.92, O 1.92, O 1.99, O 2.11, O 2.15", "next_site_eV": 1.45, "neighbours_there_Å": "O 1.87, O 1.94, O 1.96, O 1.98, O 2.07, O 2.26", "guest_moves_Å": 2.7, "film's_largest_move_Å": 1.3, "lesser_sites_passed": 8}, {"top_eV": 2.57, "neighbours_at_the_top_Å": "O 1.81, O 1.82, O 1.90, O 1.91, O 2.57", "next_site_eV": 0.83, "neighbours_there_Å": "O 1.83, O 1.89, O 1.96, O 2.02, O 2.08, O 2.58, O 2.90", "guest_moves_Å": 2.1, "film's_largest_move_Å": 2.2, "lesser_sites_passed": 3}, {"top_eV": 2.68, "neighbours_at_the_top_Å": "O 1.77, O 1.87, O 1.91, O 1.98, O 2.47, O 2.83", "next_site_eV": 0.07, "neighbours_there_Å": "O 1.80, O 2.00, O 2.02, O 2.15, O 2.16, O 2.21, O 2.36", "guest_moves_Å": 2.9, "film's_largest_move_Å": 2.8, "lesser_sites_passed": 7}, {"top_eV": 1.85, "neighbours_at_the_top_Å": "O 1.79, O 1.93, O 2.03, O 2.04, O 2.16, O 2.55, O 2.86", "next_site_eV": 0.48, "neighbours_there_Å": "O 1.79, O 1.85, O 2.00, O 2.01, O 2.13, O 2.39", "guest_moves_Å": 1.2, "film's_largest_move_Å": 1.7, "lesser_sites_passed": 1}, {"neighbours_at_the_top_Å": "O 1.80, O 1.84, O 1.89, O 1.94, O 2.04", "next_site_eV": 1.54, "neighbours_there_Å": "O 1.90, O 1.95, O 1.99, O 2.00, O 2.02, O 2.03", "guest_moves_Å": 3.9, "film's_largest_move_Å": 4.1, "lesser_sites_passed": 6}], "film's_bonds_changed_at_the_end": {"broken": {"Hf–O": 29}, "made": {"Hf–O": 31}}, "lasting_change_in_the_film_eV": -1.14}}, "cell 2": {"search": "186 pulls and 8 bands met 129 sites and 11 converged saddles, in 9,391 force calls, of which the last 5,268 gained little or nothing.", "barrier_eV": {"r²SCAN": 5.04, "r²SCAN+rVV10": 5.01, "PBEsol": 4.65, "HSE06": 5.22, "DD-PBE0": 5.19}, "r²SCAN": {"lowest_site": {"film's_bonds_changed": {"broken": {"Hf–O": 17}, "made": {"Hf–O": 18}}, "neighbours_Å": "O 1.84, O 1.92, O 1.92, O 1.95, O 2.14, O 2.16", "guest's_Bader_charge_e": 2.89, "cell's_moment_μB": 0, "lowest_empty_level": {"over_the_film's_valence_edge_eV": 3.0, "share_on_the_guest": 0.53}, "film's_strain_energy_eV": 12.63, "atoms_within_3.6_Å_of_the_guest_xyz": "O 1.56 0.50 0.85; O 0.65 -1.20 -1.35; O -0.59 -1.33 1.25; O -0.23 1.37 -1.37; O -1.84 -0.60 -0.93; O -1.01 1.37 1.33; Hf -1.34 0.17 -2.87; Hf -0.54 -2.79 -1.58; Hf -2.03 -0.22 2.53; Hf 3.41 -0.10 0.47; O -0.17 -0.09 3.45; Hf -1.26 3.11 -1.26"}, "highest_top": {"distance_from_the_lowest_site_Å": 5.0, "film's_bonds_changed_since_then": {"broken": {"Hf–O": 17}, "made": {"Hf–O": 18}}, "neighbours_Å": "O 1.87, O 1.88, O 1.93, O 1.95, O 2.11", "guest's_Bader_charge_e": 2.74, "cell's_moment_μB": 0, "lowest_empty_level": {"over_the_film's_valence_edge_eV": 1.86, "share_on_the_guest": 0.46}, "film's_strain_energy_eV": 13.38, "atoms_within_3.6_Å_of_the_guest_xyz": "O -1.15 -0.71 -1.29; O 0.93 -1.45 0.75; O -0.89 1.14 1.27; O 1.13 0.48 -1.51; O 1.54 1.23 0.77; Hf 2.65 -0.84 -0.49; O 1.27 -2.21 -1.53; O -2.96 0.16 0.25; O -1.00 2.72 -0.82; Hf 0.18 2.90 0.85; Hf -2.24 -0.04 2.32; O -0.64 -1.04 3.15; O -1.13 -3.11 -0.72; O -2.47 -2.01 1.65; Hf -2.97 -1.86 -0.81"}, "hops": [{"top_eV": 1.37, "neighbours_at_the_top_Å": "O 1.79, O 1.84, O 1.84, O 1.93, O 2.89", "next_site_eV": 0.91, "neighbours_there_Å": "O 1.80, O 1.82, O 1.87, O 2.02, O 2.15", "guest_moves_Å": 2.1, "film's_largest_move_Å": 1.4, "lesser_sites_passed": 1}, {"top_eV": 4.77, "top_is": "the highest point of a pull or a band, as no saddle converged", "neighbours_at_the_top_Å": "O 1.79, O 1.81, O 1.87, O 2.00, O 2.29, O 2.63", "next_site_eV": 2.46, "neighbours_there_Å": "O 1.81, O 1.84, O 2.01, O 2.07, O 2.10, O 2.11", "guest_moves_Å": 1.4, "film's_largest_move_Å": 2.0}, {"top_eV": 5.04, "neighbours_at_the_top_Å": "O 1.87, O 1.88, O 1.93, O 1.95, O 2.11", "next_site_eV": 2.81, "neighbours_there_Å": "O 1.80, O 1.92, O 1.96, O 2.05, O 2.06, O 2.26", "guest_moves_Å": 3.8, "film's_largest_move_Å": 2.1, "lesser_sites_passed": 3}, {"top_eV": 4.31, "neighbours_at_the_top_Å": "O 1.80, O 1.82, O 1.93, O 1.99, O 2.16, O 2.72", "next_site_eV": 3.44, "neighbours_there_Å": "O 1.83, O 1.89, O 1.98, O 2.01, O 2.02, O 2.14", "guest_moves_Å": 1.2, "film's_largest_move_Å": 1.3, "lesser_sites_passed": 1}, {"top_eV": 4.5, "neighbours_at_the_top_Å": "O 1.82, O 1.89, O 1.93, O 2.01, O 2.26, O 2.41", "next_site_eV": 2.93, "neighbours_there_Å": "O 1.84, O 1.98, O 2.00, O 2.03, O 2.12, O 2.15, O 2.46", "guest_moves_Å": 1.5, "film's_largest_move_Å": 1.9, "lesser_sites_passed": 5}, {"top_eV": 4.87, "neighbours_at_the_top_Å": "O 1.88, O 1.89, O 1.95, O 1.96, O 2.12, O 2.70, O 2.73", "next_site_eV": 1.74, "neighbours_there_Å": "O 1.89, O 2.04, O 2.04, O 2.08, O 2.14, O 2.15, O 2.16", "guest_moves_Å": 2.9, "film's_largest_move_Å": 2.2}], "film's_bonds_changed_at_the_end": {"broken": {"Hf–O": 23}, "made": {"Hf–O": 20}}, "lasting_change_in_the_film_eV": 0.26}}, "cell 3": {"search": "13 paths that a learned potential proposed, 407 pulls and 23 bands met 343 sites and 68 converged saddles, in 27,651 force calls, of which the last 5,765 gained little or nothing. It had gone on from a lower site that was found after it first ended.", "barrier_eV": {"r²SCAN": 6.01, "r²SCAN+rVV10": 5.99, "PBEsol": 5.55, "HSE06": 6.13, "DD-PBE0": 6.12}, "r²SCAN": {"lowest_site": {"film's_bonds_changed": {"broken": {"Hf–O": 78}, "made": {"Hf–O": 75}}, "neighbours_Å": "O 1.91, O 1.96, O 1.98, O 2.00, O 2.05, O 2.16, O 2.78", "guest's_Bader_charge_e": 2.83, "cell's_moment_μB": 0, "lowest_empty_level": {"over_the_film's_valence_edge_eV": 2.68, "share_on_the_guest": 0.59}, "film's_strain_energy_eV": 9.37, "atoms_within_3.6_Å_of_the_guest_xyz": "O -0.75 -1.75 -0.21; O -0.38 -0.04 1.92; O -0.86 0.52 -1.70; O 1.69 -0.94 0.52; O 1.45 1.21 -0.77; O -0.77 1.97 0.41; O 1.43 -1.12 -2.10; Hf 0.93 0.78 -2.87; Hf 1.72 -2.61 -0.68; Hf -1.60 2.48 -1.52; Hf -0.98 1.83 2.61; Hf 1.18 3.13 0.46; Hf 3.36 0.28 0.10; Hf -0.46 -1.96 2.77; Hf -2.80 -2.18 0.01"}, "highest_top": {"distance_from_the_lowest_site_Å": 8.7, "film's_bonds_changed_since_then": {"broken": {"Hf–O": 22}, "made": {"Hf–O": 22}}, "neighbours_Å": "O 1.87, O 1.90, O 1.95, O 1.98, O 1.99", "guest's_Bader_charge_e": 2.75, "cell's_moment_μB": 0, "lowest_empty_level": {"over_the_film's_valence_edge_eV": 2.33, "share_on_the_guest": 0.48}, "film's_strain_energy_eV": 14.08, "atoms_within_3.6_Å_of_the_guest_xyz": "O 0.36 1.21 1.38; O -0.95 -1.32 0.98; O -1.63 1.03 -0.30; O 1.86 -0.61 0.26; O 0.80 0.72 -1.68; Hf 2.64 1.21 -0.56; Hf -2.84 -0.07 0.99; O 0.80 -2.62 -1.33; O -2.13 -0.80 -2.14; Hf -0.93 0.47 -2.97; Hf 0.05 -3.16 0.65; O -2.10 0.68 2.60; O 1.96 2.95 0.09"}, "hops": [{"top_eV": 5.0, "top_is": "the highest point of a pull or a band, as no saddle converged", "neighbours_at_the_top_Å": "O 1.79, O 1.83, O 1.91, O 2.16, O 2.27", "next_site_eV": 0.0, "neighbours_there_Å": "O 1.91, O 1.96, O 1.98, O 2.00, O 2.05, O 2.15, O 2.78", "guest_moves_Å": 0.0, "film's_largest_move_Å": 3.1, "lesser_sites_passed": 5}, {"top_eV": 3.97, "top_is": "the highest point of a pull or a band, as no saddle converged", "neighbours_at_the_top_Å": "O 1.80, O 1.86, O 1.90, O 2.04, O 2.46, O 2.47", "next_site_eV": 2.01, "neighbours_there_Å": "O 1.81, O 1.87, O 1.93, O 2.02, O 2.03", "guest_moves_Å": 2.8, "film's_largest_move_Å": 1.9}, {"top_eV": 3.82, "neighbours_at_the_top_Å": "O 1.83, O 1.87, O 1.98, O 1.99, O 2.19, O 2.41", "next_site_eV": 1.41, "neighbours_there_Å": "O 1.91, O 1.96, O 2.01, O 2.02, O 2.07, O 2.16, O 2.31", "guest_moves_Å": 2.6, "film's_largest_move_Å": 0.9, "lesser_sites_passed": 3}, {"top_eV": 3.73, "top_is": "the highest point of a pull or a band, as no saddle converged", "neighbours_at_the_top_Å": "O 1.88, O 1.89, O 1.94, O 2.00, O 2.25, O 2.30, O 2.82", "next_site_eV": 2.72, "neighbours_there_Å": "O 1.81, O 1.98, O 1.98, O 2.02, O 2.06, O 2.17", "guest_moves_Å": 2.8, "film's_largest_move_Å": 1.4, "lesser_sites_passed": 1}, {"top_eV": 6.01, "top_is": "the highest point of a pull or a band, as no saddle converged", "neighbours_at_the_top_Å": "O 1.87, O 1.90, O 1.95, O 1.98, O 1.99", "next_site_eV": 4.23, "neighbours_there_Å": "O 1.83, O 1.90, O 1.93, O 1.96, O 2.03", "guest_moves_Å": 1.2, "film's_largest_move_Å": 1.9}, {"top_eV": 5.67, "neighbours_at_the_top_Å": "O 1.88, O 1.95, O 1.97, O 2.01, O 2.03, O 2.07", "next_site_eV": 3.86, "neighbours_there_Å": "O 1.87, O 1.93, O 1.94, O 1.98, O 2.06, O 2.13", "guest_moves_Å": 2.7, "film's_largest_move_Å": 2.0, "lesser_sites_passed": 2}], "film's_bonds_changed_at_the_end": {"broken": {"Hf–O": 28}, "made": {"Hf–O": 25}}, "lasting_change_in_the_film_eV": 0.04}}, "cell 4": {"search": "177 pulls and 8 bands met 143 sites and 10 converged saddles, in 9,512 force calls, of which the last 5,221 gained little or nothing.", "barrier_eV": {"r²SCAN": 4.67, "r²SCAN+rVV10": 4.67, "PBEsol": 4.62, "HSE06": 4.89, "DD-PBE0": 4.84}, "r²SCAN": {"lowest_site": {"film's_bonds_changed": {"broken": {"Hf–O": 32}, "made": {"Hf–O": 31}}, "neighbours_Å": "O 1.86, O 1.92, O 1.93, O 1.94, O 2.01, O 2.73, O 2.82, O 2.87", "guest's_Bader_charge_e": 2.83, "cell's_moment_μB": 0, "lowest_empty_level": {"over_the_film's_valence_edge_eV": 2.82, "share_on_the_guest": 0.51}, "film's_strain_energy_eV": 10.81, "atoms_within_3.6_Å_of_the_guest_xyz": "O 0.48 0.73 1.64; O -0.60 -1.78 0.38; O -0.47 1.34 -1.30; O 1.14 -0.89 -1.29; O -1.86 0.39 0.65; O -1.70 -0.70 -2.02; O 1.88 2.09 -0.07; O 1.80 -1.66 1.50; Hf 1.27 -2.77 -0.21; Hf -2.71 -1.46 0.58; Hf -2.18 2.40 0.65; Hf -0.05 -1.48 -2.97; Hf 0.96 2.78 1.84; O -0.34 3.46 0.09; Hf 0.89 2.87 -1.76; Hf 1.80 -0.29 3.06"}, "highest_top": {"distance_from_the_lowest_site_Å": 10.5, "film's_bonds_changed_since_then": {"broken": {"Hf–O": 37}, "made": {"Hf–O": 39}}, "neighbours_Å": "O 1.83, O 1.87, O 1.92, O 1.98, O 2.19, O 2.52", "guest's_Bader_charge_e": 2.87, "cell's_moment_μB": 0, "lowest_empty_level": {"over_the_film's_valence_edge_eV": 2.73, "share_on_the_guest": 0.6}, "film's_strain_energy_eV": 15.42, "atoms_within_3.6_Å_of_the_guest_xyz": "O -1.12 -0.45 1.37; O 1.43 0.42 1.13; O -0.60 1.54 -0.98; O -0.82 -1.08 -1.45; O 1.58 0.33 -1.48; O 1.01 -2.28 0.38; O -1.23 2.27 1.69; Hf 0.29 1.37 -2.90; Hf -0.09 -3.08 -1.02; Hf 3.25 0.61 -0.03; O -1.90 -2.71 0.09; Hf 1.95 -0.64 2.89"}, "hops": [{"top_eV": 2.8, "neighbours_at_the_top_Å": "O 1.91, O 1.95, O 1.96, O 2.04, O 2.06, O 2.40, O 2.63", "next_site_eV": 1.69, "neighbours_there_Å": "O 1.90, O 1.91, O 1.99, O 2.00, O 2.06, O 2.13", "guest_moves_Å": 2.7, "film's_largest_move_Å": 1.9, "lesser_sites_passed": 5}, {"top_eV": 4.36, "top_is": "the highest point of a pull or a band, as no saddle converged", "neighbours_at_the_top_Å": "O 1.85, O 1.88, O 2.04, O 2.08, O 2.09, O 2.24, O 2.78", "next_site_eV": 1.25, "neighbours_there_Å": "O 1.78, O 1.99, O 2.02, O 2.05, O 2.10, O 2.25", "guest_moves_Å": 2.8, "film's_largest_move_Å": 1.3, "lesser_sites_passed": 1}, {"top_eV": 3.9, "top_is": "the highest point of a pull or a band, as no saddle converged", "neighbours_at_the_top_Å": "O 1.80, O 1.87, O 1.90, O 1.90, O 2.36, O 2.84", "next_site_eV": 2.97, "neighbours_there_Å": "O 1.89, O 1.92, O 1.95, O 1.95, O 2.01, O 2.11", "guest_moves_Å": 3.3, "film's_largest_move_Å": 1.7, "lesser_sites_passed": 2}, {"top_eV": 3.76, "top_is": "the highest point of a pull or a band, as no saddle converged", "neighbours_at_the_top_Å": "O 1.82, O 1.83, O 1.90, O 1.92, O 2.16, O 2.68", "next_site_eV": 2.61, "neighbours_there_Å": "O 1.82, O 1.90, O 1.94, O 1.96, O 2.11, O 2.33", "guest_moves_Å": 0.6, "film's_largest_move_Å": 1.4}, {"top_eV": 4.59, "neighbours_at_the_top_Å": "O 1.88, O 1.92, O 1.93, O 2.06, O 2.14, O 2.24", "next_site_eV": 3.74, "neighbours_there_Å": "O 1.86, O 1.88, O 1.97, O 1.98, O 2.03, O 2.56", "guest_moves_Å": 1.2, "film's_largest_move_Å": 1.5, "lesser_sites_passed": 3}, {"top_eV": 4.67, "neighbours_at_the_top_Å": "O 1.83, O 1.87, O 1.92, O 1.98, O 2.19, O 2.52", "next_site_eV": 2.41, "neighbours_there_Å": "O 1.88, O 1.90, O 1.96, O 1.96, O 2.18, O 2.19, O 2.78", "guest_moves_Å": 1.2, "film's_largest_move_Å": 1.7}], "film's_bonds_changed_at_the_end": {"broken": {"Hf–O": 40}, "made": {"Hf–O": 41}}, "lasting_change_in_the_film_eV": 3.03}}}, "doubts": ["Some of these results are doubtful; see the notes after them."], "notes_on_the_results": {"doubts": ["The highest top in cell 3 is the highest point of a pull or a band, as no saddle converged, so it's rough, and more often too high than too low.", "In cell 4 the guest leaves the film damaged, so a lower way probably exists, which may be a collective one."]}, "run_times": ["further relaxations at one charge, in r²SCAN at the searches' cutoff, in our DFT code, 4 runs (109 atoms): 77 to 117 s each on one H100.", "a stretch of the search for hops, in r²SCAN at the searches' cutoff, in our DFT code, 11 runs (109 atoms): 410 to 1,508 s each on one H100.", "searches for saddles and their ends with a learned potential, and not DFT, 10 runs (109 atoms): 931 to 1,277 s each on one shared H100.", "saddles from proposed paths, in r²SCAN at the searches' cutoff, in our DFT code, 3 runs (109 atoms): 114 to 262 s each on one H100.", "bands that could complete a lower chain, in r²SCAN at the searches' cutoff, in our DFT code, 3 runs (109 atoms): 66 to 103 s each on one H100.", "single points in r²SCAN, with the search for lower states, in our DFT code, 17 runs (108 to 109 atoms): 309 to 1,019 s each on 8 vCPUs (AMD EPYC 9755).", "single points in r²SCAN, then r²SCAN+rVV10, then PBEsol, with the search for lower states, in our DFT code, 11 runs (109 atoms): 187 to 285 s each on 8 vCPUs (AMD EPYC 9755).", "single points in HSE06, then DD-PBE0, with the search for lower states, in our DFT code, 11 runs (109 atoms): 17 to 23 s each on one H100.", "relaxations of the film with the guest taken out, in r²SCAN at the searches' cutoff, in our DFT code, 5 runs (108 atoms): 427 to 1,144 s each on 4 vCPUs (AMD EPYC 9755)."]}